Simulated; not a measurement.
{"formula": "Sr6AlMo3O14", "space_group": "C2", "property": "dielectric response", "method": {"name": "r²SCAN+U (U = 2.7 eV on Mo) finite displacements for the vibrations and the Born charges, by forces and Berry phases, and HSE06 perturbation theory for the electronic permittivity, at 0 K, in its magnetic order and averaged over that order's domains", "program": "dft", "known_error": "In our tests of this method on magnetic insulators in which HSE06 gave a value, most of them with a U, the electronic permittivity was typically 5% from the measured one (12 crystals, whose mean errors reached 10%), and the static one typically 7% (15, many measured at room temperature, whose mean errors reached 21%), but no tested crystal had a moment on a 4d or 5d metal."}, "notes": ["The indices and the reflectance, at normal incidence, hold well below the gap and above the vibrations, and the polarisability is by Clausius and Mossotti's relation. A single permittivity is a mean over directions, and the single index and the reflectance follow from the mean electronic permittivity. The principal indices are listed lowest first, and the birefringence is their spread.", "Tensors have x along a and y in the plane of a and b, and a Born tensor is that of the atom at its site's listed position, with a row for each direction of the field. An element's sites are numbered in the structure's order.", "The listed frequencies are harmonic, at Γ and transverse, with each degenerate set given once. Stability away from Γ wasn't calculated.", "The static permittivity is for a cell that keeps its shape, so it leaves out any part from a piezoelectric strain.", "The remaining notes are on the crystal's structure and ground state.", "The gap in r²SCAN+U may be too narrow, but a U on Mo or W can also open a gap in a crystal that is really a metal.", "r²SCAN+U can choose the wrong magnetic order, or give one to a crystal that really has none.", "With a U, an order of the d orbitals can distort a crystal far more than it really does."], "caution": "Some of these results are doubtful; see the notes after them.", "values": {"static_permittivity": 22.2, "electronic_permittivity": 6.31, "ionic_permittivity": 15.9, "refractive_index": 2.51, "principal_refractive_indices": [2.312, 2.396, 2.801], "birefringence": 0.489, "reflectance_below_the_gap": 0.185, "electronic_polarisability_Å3_per_formula_unit": 48.4, "static_permittivity_tensor": [[25.9, 0, 1.6], [0, 15.7, 0], [1.6, 0, 25.1]], "electronic_permittivity_tensor": [[6.82, 0, 1.05], [0, 5.35, 0], [1.05, 0, 6.76]], "born_charges_e": [{"site": "Sr1", "mean": 2.7, "tensor": [[2.2, 0, -0.01], [0, 3.34, 0], [0.01, 0, 2.55]]}, {"site": "Sr2", "mean": 2.28, "tensor": [[2.49, 0, -0.1], [0, 1.66, 0], [0.02, 0, 2.68]]}, {"site": "Sr3", "mean": 2.65, "tensor": [[2.43, 0, -0.1], [0, 3.22, 0], [-0.01, 0, 2.29]]}, {"site": "Sr4", "mean": 2.74, "tensor": [[2.53, 0, 0.01], [0, 3.51, 0], [-0.01, 0, 2.19]]}, {"site": "Sr5", "mean": 2.26, "tensor": [[2.66, 0, 0.12], [0, 1.67, 0], [0.06, 0, 2.46]]}, {"site": "Sr6", "mean": 2.79, "tensor": [[2.36, 0, 0.15], [0, 3.47, 0], [0.08, 0, 2.55]]}, {"site": "Al", "mean": 3.8, "tensor": [[4.14, 0, 0], [0, 3.14, 0], [-0.04, 0, 4.13]]}, {"site": "Mo1", "mean": 7.43, "tensor": [[9.37, 0, 0.49], [0, 4.6, 0], [2.76, 0, 8.32]]}, {"site": "Mo2", "mean": 5.96, "tensor": [[5.48, 0, -0.02], [0, 6.89, 0], [-0.02, 0, 5.52]]}, {"site": "Mo3", "mean": 2.54, "tensor": [[3.12, 0, -1.81], [0, 2.34, 0], [-0.82, 0, 2.15]]}, {"site": "O1", "mean": -2.68, "tensor": [[-2.3, 0, 0.01], [0, -3.44, 0], [0, 0, -2.29]]}, {"site": "O2", "mean": -2.25, "tensor": [[-2.13, 0, -0.12], [0, -2.59, 0], [-0.18, 0, -2.02]]}, {"site": "O3", "mean": -2.68, "tensor": [[-2.02, 0, -0.16], [0, -4.13, 0], [-0.19, 0, -1.89]]}, {"site": "O4", "mean": -1.61, "tensor": [[-1.39, 0, 0.1], [0, -2.06, 0], [0.1, 0, -1.37]]}, {"site": "O5", "mean": -2.73, "tensor": [[-1.64, 0, 0.11], [0, -4.86, 0], [0.13, 0, -1.69]]}, {"site": "O6", "mean": -2.94, "tensor": [[-1.67, 0, 0.02], [0, -5.48, 0], [0.03, 0, -1.67]]}, {"site": "O7", "mean": -2.58, "tensor": [[-3.18, -0.04, 1.99], [0.36, -1.08, -0.17], [1.48, 0.06, -3.48]]}, {"site": "O8", "mean": -2.7, "tensor": [[-4.07, 0.08, -1.32], [-0.11, -1.18, -0.21], [-2.42, 0.07, -2.86]]}, {"site": "O9", "mean": -2.42, "tensor": [[-2.79, 0.04, -0.98], [-0.41, -1.68, -0.4], [-0.98, 0.05, -2.8]]}, {"site": "O10", "mean": -2.43, "tensor": [[-2.78, -0.01, 0.96], [-0.51, -1.7, 0.48], [0.96, 0, -2.81]]}], "infrared_active_frequencies_cm-1": [57, 73, 87, 91, 93, 96, 105, 107, 113, 116, 123, 130, 132, 133, 141, 146, 152, 161, 162, 165, 169, 171, 179, 182, 200, 211, 215, 221, 224, 231, 237, 252, 260, 267, 292, 300, 316, 320, 321, 331, 332, 335, 342, 345, 357, 361, 366, 382, 409, 409, 417, 429, 436, 450, 461, 487, 513, 526, 563, 579, 594, 618, 620, 628, 634, 684, 703, 760, 774], "permittivity_that_each_adds": [0.08, 0.04, 0.04, 0.04, 0.13, 0.52, 0.38, 0.76, 0.11, 1.07, 0.0, 0.92, 0.06, 0.75, 0.0, 0.26, 0.0, 0.08, 0.93, 0.84, 0.5, 0.28, 0.01, 0.02, 0.45, 0.01, 0.14, 0.11, 0.2, 0.01, 0.2, 0.2, 0.14, 0.0, 0.02, 0.05, 0.24, 0.11, 0.33, 0.02, 0.02, 0.77, 0.36, 0.75, 0.42, 0.02, 0.3, 1.07, 0.01, 0.02, 0.0, 0.03, 0.0, 0.23, 0.12, 0.22, 0.15, 0.15, 0.0, 0.01, 0.07, 0.43, 0.03, 0.56, 0.06, 0.0, 0.0, 0.0, 0.01], "other_optical_frequencies_cm-1": [], "highest_polar_longitudinal_frequency_cm-1": 780}, "structure": {"cell": {"a": 5.559, "b": 20.547, "c": 5.56, "beta": 90.8}, "sites": [["Sr", "2a", 0, 0, 0], ["Sr", "2a", 0, 0.176, 0], ["Sr", "2a", 0, 0.3741, 0], ["Sr", "2b", 0, 0.5006, 0.5], ["Sr", "2b", 0, 0.6764, 0.5], ["Sr", "2b", 0, 0.8695, 0.5], ["Al", "2a", 0, 0.5836, 0], ["Mo", "2a", 0, 0.7769, 0], ["Mo", "2b", 0, 0.0853, 0.5], ["Mo", "2b", 0, 0.2803, 0.5], ["O", "2a", 0, 0.4913, 0], ["O", "2a", 0, 0.6787, 0], ["O", "2a", 0, 0.8782, 0], ["O", "2b", 0, 0.1782, 0.5], ["O", "2b", 0, 0.3815, 0.5], ["O", "2b", 0, 0.9912, 0.5], ["O", "4c", 0.2082, 0.7772, 0.7164], ["O", "4c", 0.2235, 0.2784, 0.795], ["O", "4c", 0.2431, 0.5865, 0.2461], ["O", "4c", 0.2489, 0.586, 0.7561]], "relaxed_in": "r²SCAN+U (U = 2.7 eV on Mo)", "starting_structure": "a guess, made by putting other elements into another crystal's structure, and relaxing or resizing it with learned potentials"}, "ground_state": {"method": "r²SCAN+U", "program": "dft", "energy_above_hull_meV_per_atom": 4, "magnetic_order": "antiferromagnetic"}, "notes_on_the_results": {"notes": ["Those differ slightly, which adds to the error of any difference between the runs, and can by itself fail a check.", "Perturbation theory here doesn't take r²SCAN with spin, so the electronic permittivity is HSE06's, on the same structure. The field's k-mesh was a little too coarse. So HSE06's response is corrected by half of the change that PBEsol+U shows from that mesh to a converged one, since HSE06's electronic permittivity changed by about that share in our tests. Uncorrected, the mean electronic permittivity is 6.28.", "Of the 15.9 that the ions add to the mean permittivity, 1.07 comes from the vibration at 116 cm⁻¹ (kinetic energy 75% Sr, 14% O and 11% Mo). The lowest vibration that adds 0.1 or more is at 93 cm⁻¹ (83% Sr), and adds 0.13. The polar vibrations' mean frequency, weighted by what each adds and taken over inverse squares, is 168 cm⁻¹.", "The lowest optical vibration's kinetic energy is 59% O and 40% Sr, and the highest one's 100% O.", "Where the gap without exact exchange is narrow or closed, as it is here, HSE06's electronic permittivity can be far off.", "Whether it has a gap depends on its magnetic state, since it is a metal in at least one other that was tried.", "For comparison, the crystal was relaxed again and calculated wholly in PBEsol, with a U of 4.38 eV on Mo. Its volume there is 1.4% smaller. Its gap on the k-mesh is then 1.25 eV. That gives a mean electronic permittivity of 6.19 and a static one of 23.5, with the lowest vibration at 35 cm⁻¹. That relaxation, and any run in PBEsol with phonons or Berry phases, count in this record's times, but not in its values.", "The remaining notes are on the crystal's structure and ground state.", "The crystal's relaxation began in space group Amm2 with 24 atoms in the primitive cell, and didn't keep that symmetry."]}, "run_times": {"this_property": ["r²SCAN+U finite-difference Γ-point phonons with their ground state (48 atoms, 40 k-points, spin-polarised): 2.8 h on 16 vCPUs (Intel Xeon).", "r²SCAN+U single point with Berry-phase polarisation, 145 runs (48 atoms, 100 k-points, spin-polarised): 2.2 to 10 min each on 16 vCPUs, summing to 14 h.", "HSE06 single point, with its SCF unconverged (48 atoms, 18 k-points, spin-polarised): 7.4 min on 16 vCPUs (Intel Xeon).", "HSE06 single point (48 atoms, 18 k-points, spin-polarised): 91 min on 16 vCPUs (Intel Xeon).", "HSE06 DFPT permittivity and Born charges with their ground state, with its SCF unconverged (48 atoms, 18 k-points, spin-polarised): 5.7 min on 32 vCPUs (Intel Xeon).", "HSE06 DFPT permittivity and Born charges with their ground state (48 atoms, 18 k-points, spin-polarised): 3.6 h on 32 vCPUs (Intel Xeon).", "PBEsol+U single point, 4 runs (48 atoms, spin-polarised): from 29 s (18 k-points) to 1.9 min (75 k-points) on 16 vCPUs (Intel Xeon), summing to 4.4 min.", "PBEsol+U search for the lowest filling of the orbitals (48 atoms, 6 k-points, spin-polarised, light settings): 8.0 min on 4 vCPUs (Intel Xeon).", "PBEsol+U single point with band energies, 4 runs (48 atoms, spin-polarised): from 3.3 min (75 k-points, bands at 36 k-points) to 10 min (75 k-points, bands at 82 k-points) on 16 vCPUs (Intel Xeon), summing to 24 min.", "PBEsol+U DFPT permittivity and Born charges with their ground state (48 atoms, 18 k-points, spin-polarised): 18 min on 16 vCPUs (Intel Xeon).", "PBEsol+U DFPT permittivity and Born charges with their ground state (48 atoms, 40 k-points, further k-points of its own for the field's response, spin-polarised): 15 min on 16 vCPUs (Intel Xeon).", "PBEsol+U relaxation (48 atoms, 18 k-points, spin-polarised, 8 steps): 76 s on 16 vCPUs (Intel Xeon).", "PBEsol+U DFPT Γ-point phonons, permittivity and Born charges with their ground state (48 atoms, 40 k-points, further k-points of its own for the field's response, spin-polarised): 61 min on 16 vCPUs (Intel Xeon).", "Together these used 443 vCPU-hours."]}}